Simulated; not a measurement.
{"formula": "BaTm2S4", "space_group": "Pnma", "property": "lattice thermal conductivity", "of": {"temperature_K": 300}, "method": {"name": "the phonons' Boltzmann equation with three-phonon, four-phonon and isotope scattering, and wave-like tunnelling between branches, on forces from r²SCAN+rVV10", "program": "Our DFT code, phono3py 4.13 and FourPhonon 1.3, with our own scripts for the force constants", "known_error": "In our test of r²SCAN near 300 K on 44 crystals that are bonded in three dimensions, it lay typically 13% above single crystals' measured values and 50% above polycrystals', and one in ten was off by a factor of 2."}, "notes": ["The crystal is taken as perfectly ordered, and any mixing of its elements on one kind of site, as in a solid solution, would usually lower the conductivity, and greatly if their masses differ widely.", "The conductivity is a mean over directions, for the perfect lattice as it is at 0 K, whether or not that survives to this temperature.", "The force constants were fitted to the forces in 50 randomly displaced supercells, with Born charges found by perturbation theory in our DFT code with r²SCAN.", "The strongest bonds set the cubic forces' share, which says little of a loosely held atom.", "The carriers' medians are weighted by the heat that each mode carries, and that of the free path needn't be the product of the other two. These medians follow whichever modes still carry the heat, so more scattering can raise them.", "Branches are counted from the lowest at each wavevector.", "The phonons' mesh has 195 wavevectors, and a listed mode's share of the heat is that of all its equivalent wavevectors together. The modes nearest Γ also stand for the longer waves that the mesh misses, so their shares, and those of the lowest frequencies, depend on the mesh.", "Tunnelling between branches is in the conductivity, and is left out of the shares of the heat and of the medians.", "The 4f levels of Tm, which scatter phonons and hold heat in a real crystal, are left out.", "An element's sites are numbered in the order in which the structure lists them.", "Wavevectors q are in the reciprocal axes of the conventional cell.", "Our tests of these vibrations against measurement had no crystal with a partly filled 4f shell in the core.", "The remaining notes are on the crystal's structure and ground state.", "Tm is calculated as trivalent, with its 4f electrons held in the core, so their moment and levels are left out. Its PAW file is pslibrary's, regenerated with an added f projector that was set by agreement with VASP.", "Tm's empty 4f level may really lie below the conduction band, and narrow the gap.", "The gap in r²SCAN+rVV10 is usually too narrow, unless a real 4f level lies inside it."], "values": {"conductivity_W_per_m_K": 4.0, "conductivity_by_axis_W_per_m_K": {"a": 3.1, "b": 6.0, "c": 3.0}, "isotopically_pure_conductivity_W_per_m_K": 4.0, "conductivity_in_100_nm_grains_W_per_m_K": 2.5, "conductivity_by_axis_within_one_100_nm_grain_W_per_m_K": {"a": 1.8, "b": 3.9, "c": 1.8}, "frequency_below_which_heat_is_carried_in_100_nm_grains_cm-1": {"50%": 59, "90%": 113}, "percent_of_heat_by_the_lowest_three_branches_in_100_nm_grains": 37, "lattice_thermal_diffusivity_mm2_per_s": 2.6, "isochoric_heat_capacity_MJ_per_m3_K": 1.57, "heat_carriers": {"median_free_path_nm": 47, "median_speed_km_per_s": 2.2, "median_lifetime_ps": 20, "percent_of_heat_capacity_that_carries_half_the_heat": 0.88}, "frequency_below_which_heat_is_carried_cm-1": {"50%": 43, "90%": 104}, "percent_of_heat_by_frequency_cm-1": {"0 to 40": 45, "40 to 60": 21, "60 to 80": 13, "80 to 100": 8, "100 to 120": 7, "120 to 140": 3, "over 140": 3}, "percent_of_heat_by_branch": {"1": 18, "2": 19, "3": 16, "4": 4, "5": 8, "6": 3, "7 to 84": 32}, "modes_that_carry_the_most_heat": [{"branch": 3, "at": "q = (0, 1/13, 0)", "equivalent_wavevectors": 2, "frequency_cm-1": 30, "speed_km_per_s": 4.6, "lifetime_ps": 94, "percent_of_heat": 5.8}, {"branch": 3, "at": "q = (1/5, 1/13, 0)", "equivalent_wavevectors": 4, "frequency_cm-1": 38, "speed_km_per_s": 4.3, "lifetime_ps": 36, "percent_of_heat": 3.2}, {"branch": 3, "at": "q = (1/5, 0, 0)", "equivalent_wavevectors": 2, "frequency_cm-1": 24, "speed_km_per_s": 4.3, "lifetime_ps": 67, "percent_of_heat": 2.8}, {"branch": 2, "at": "q = (0, 1/13, 1/3)", "equivalent_wavevectors": 4, "frequency_cm-1": 25, "speed_km_per_s": 2.3, "lifetime_ps": 84, "percent_of_heat": 2.5}, {"branch": 5, "at": "q = (0, 1/13, 1/3)", "equivalent_wavevectors": 4, "frequency_cm-1": 48, "speed_km_per_s": 4.4, "lifetime_ps": 23, "percent_of_heat": 2.5}, {"branch": 5, "at": "q = (1/5, 0, 1/3)", "equivalent_wavevectors": 4, "frequency_cm-1": 42, "speed_km_per_s": 3.7, "lifetime_ps": 30, "percent_of_heat": 2.3}, {"branch": 2, "at": "q = (1/5, 1/13, 0)", "equivalent_wavevectors": 4, "frequency_cm-1": 22, "speed_km_per_s": 2.5, "lifetime_ps": 77, "percent_of_heat": 2.3}, {"branch": 2, "at": "q = (1/5, 1/13, 1/3)", "equivalent_wavevectors": 8, "frequency_cm-1": 29, "speed_km_per_s": 2.4, "lifetime_ps": 39, "percent_of_heat": 2.1}], "heat_capacity_weighted_anharmonic_linewidth_percent_of_frequency": 1.6, "cubic_forces_at_classical_thermal_displacements_percent_of_harmonic": 18, "four_phonon_percent_of_heat_carrying_phonons_scattering": 4, "tunnelling_percent_of_conductivity": 4}, "structure": {"cell": {"a": 12.129, "b": 3.967, "c": 14.312}, "sites": [["Ba", "4c", 0.2415, 0.25, 0.1628], ["Tm", "4c", 0.0655, 0.25, 0.3916], ["Tm", "4c", 0.079, 0.25, 0.899], ["S", "4c", 0.0819, 0.25, 0.5764], ["S", "4c", 0.2933, 0.25, 0.8405], ["S", "4c", 0.3771, 0.25, 0.5232], ["S", "4c", 0.4768, 0.25, 0.283]], "relaxed_in": "r²SCAN+rVV10", "starting_structure": "a calculated one from the Materials Project"}, "ground_state": {"method": "r²SCAN+rVV10", "program": "our DFT code", "energy_above_hull_meV_per_atom": 0, "magnetic_order_without_4f_moments": "none"}, "notes_on_the_results": {"notes": ["The conductivity would be 4% higher without four-phonon scattering, and 1% lower in the relaxation-time approximation.", "Our own correction for the longest sound waves, which phono3py's mesh samples poorly, gives 14% of the conductivity.", "The grains' walls are taken to scatter every phonon. The conductivity in grains includes 0.18 W/(m K) of tunnelling, which was calculated again with the walls' scattering added to the modes' widths. The values by axis within one grain include tunnelling.", "Tunnelling isn't calculated again for the mean values without four-phonon scattering and with one isotope of each element, but is held at 0.18 W/(m K).", "By the fitted force constants, the lowest optical mode at Γ is 46 cm⁻¹, moving the atoms mostly along a, with 63% of its kinetic energy on Tm (40% on Tm1 and 23% on Tm2), 21% on Ba and 16% on S; and the lowest mode of the waves that double the cell, at q = (0, 0, 1/2), is 27 cm⁻¹, moving the atoms mostly along a, with 57% of its kinetic energy on Tm (31% on Tm1 and 27% on Tm2), 23% on Ba and 20% on S. Under 40 cm⁻¹ the fit can be off by tens of cm⁻¹, and can hide a weak instability. A mode can be low because its atoms are heavy, so these shares needn't show which atom is held most loosely.", "A separate calculation of its harmonic spectrum, by frozen waves, found no imaginary mode at its own wavevectors."]}, "run_times": {"this_property": ["Drawing of randomly displaced supercells: 2 s on 4 vCPUs (AMD EPYC).", "Our DFT code, r²SCAN+rVV10 single point, 54 runs: from 19 s (140 atoms, 2 k-points) to 99 s (140 atoms, 2×2×2 k-mesh) on 16 vCPUs (AMD EPYC), summing to 33 min.", "Our DFT code, r²SCAN DFPT permittivity and Born charges with their ground state (28 atoms, 24 k-points, 160-point k-mesh for the field's response in a reduced basis): 10 min on 16 vCPUs (AMD EPYC).", "phono3py and FourPhonon, phonon Boltzmann transport with three-phonon scattering and randomly sampled four-phonon processes, after a fit of force constants to given forces (28 atoms, 195 three-phonon q-points): 5.6 min on 16 vCPUs (AMD EPYC).", "Together these used 13 vCPU-hours."]}}